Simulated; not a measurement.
{"formula": "Sr2ZnUO6", "space_group": "P2_1/c", "property": "electric field gradients and quadrupole couplings", "method": {"name": "r²SCAN", "program": "dft", "known_error": "In our tests on 74 crystals, 83 quadrupole couplings of various elements lay typically 10% from the measured ones, and within 25% four times in five, though small ones can be far off."}, "notes": ["The gradients are for atoms at rest. Vzz is the tensor's principal value of largest size. A coupling is the size of eQVzz/h, for the isotope's tabulated quadrupole moment Q (Stone, IAEA, INDC(NDS)-0833, 2021). A site's number counts its element's sites in the structure's order. The gradients are calculated with harder PAW data than usual, which can change the gradients at elements other than U by about a tenth.", "Spin–orbit coupling is left out, which can move the gradients at and beside U. In our tests it moved some heavy elements' by next to nothing, and Bi's in Bi₂Se₃ by over half.", "The remaining notes are on the crystal's structure and ground state.", "Where empty 5f levels set the gap, that in r²SCAN can be far narrower than a hybrid functional's, and we haven't tested it against measurement.", "With spin–orbit coupling a gap in r²SCAN is usually too narrow, so it needn't be nearer the real one than the gap without."], "caution": "Some of these results are doubtful; see the notes after them.", "values": {"sites": {"Sr": {"Vzz_1e21_V_per_m2": -4.43, "asymmetry": 0.53, "isotope": "87Sr", "quadrupole_coupling_size_MHz": 32.7, "highest_NQR_line_MHz": 5.32}, "Zn": {"Vzz_1e21_V_per_m2": -0.47, "asymmetry": 0.77, "isotope": "67Zn", "quadrupole_coupling_size_MHz": 1.4, "highest_NQR_line_MHz": 0.384}, "U": {"Vzz_1e21_V_per_m2": 5.46, "asymmetry": 0.86, "Vzz_axis": "at 43° to its shortest bond (to O)"}, "O1": {"Vzz_1e21_V_per_m2": 2.31, "asymmetry": 0.51, "isotope": "17O", "quadrupole_coupling_size_MHz": 1.43, "highest_NQR_line_MHz": 0.411}, "O2": {"Vzz_1e21_V_per_m2": 2.37, "asymmetry": 0.46, "isotope": "17O", "quadrupole_coupling_size_MHz": 1.46, "highest_NQR_line_MHz": 0.423}, "O3": {"Vzz_1e21_V_per_m2": 2.49, "asymmetry": 0.24, "isotope": "17O", "quadrupole_coupling_size_MHz": 1.54, "highest_NQR_line_MHz": 0.457}}}, "structure": {"cell": {"a": 5.797, "b": 5.835, "c": 10.01, "beta": 125.14}, "sites": [["Sr", "4e", 0.2407, 0.0356, 0.7484], ["Zn", "2a", 0, 0, 0], ["U", "2d", 0.5, 0, 0.5], ["O", "4e", 0.1769, 0.2097, 0.4618], ["O", "4e", 0.2496, 0.7161, 0.459], ["O", "4e", 0.3279, 0.0189, 0.252]], "relaxed_in": "r²SCAN", "starting_structure": "a calculated one from the Materials Project"}, "ground_state": {"method": "r²SCAN", "program": "dft", "energy_above_hull_meV_per_atom": 35, "magnetic_order": "none"}, "notes_on_the_results": {"notes": ["Where the asymmetry is near 1, Vzz's sign and axis say little."]}, "run_times": {"this_property": ["r²SCAN single point with electric field gradients (20 atoms, 150 k-points, 800 eV cutoff): 24 s on 16 vCPUs (AMD EPYC)."]}}